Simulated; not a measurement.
{"formula": "Na3PS4", "space_group": "P-42_1c", "property": "the optical frequencies, with the atoms that move in each", "method": {"name": "lattice dynamics at Γ, starting from the crystal as relaxed in BEEF-vdW", "program": "VASP 6.6.1", "run_in": "BEEF-vdW", "as_run": ["VASP calculated the vibrations at Γ from displacements in BEEF-vdW, for the relaxed crystal."], "in_general": "The harmonic frequencies at the zone centre of the primitive cell are calculated in the ground state's own method and magnetic order, for a metal or an insulator. They leave out the longitudinal shift, anharmonicity and the rest of the zone, so they can't show that a crystal is stable. Against 15 or more crystals' measurements, r²SCAN's and HSE06's highest frequency was typically 2 or 3% off, more if soft. Our DFT code gives the force constants, or VASP the forces on displaced atoms, from which our own scripts take them. The scripts impose the crystal's symmetry and the acoustic sum rule, and find the modes."}, "notes": ["VASP calculated the vibrations at Γ from displacements in BEEF-vdW, for the relaxed crystal."], "structure": {"cell": {"a": 6.991, "c": 7.163}, "sites": [["Na", "2a", 0, 0, 0], ["Na", "4d", 0, 0.5, 0.0881], ["P", "2b", 0, 0, 0.5], ["S", "8e", 0.15, 0.191, 0.3354]], "relaxed_in": "BEEF-vdW", "starting_structure": "a measured one from the Crystallography Open Database"}, "values": {"lowest_optical_vibration_at_Γ_in_cm⁻¹": 22, "highest_vibration_at_Γ_without_the_longitudinal_shift_in_cm⁻¹": 539}, "notes_on_the_results": {"notes": ["Optical vibrations at Γ in cm⁻¹, each with the element that has the largest share of its kinetic energy: 22 (×2, 64% Na), 73 (×2, 73% Na), 77 (92% Na), 90 (83% Na), 96 (57% S), 97 (×2, 58% S), 113 (×2, 61% S), 120 (×2, 60% S), 124 (55% S), 136 (93% S), 150 (×2, 84% Na), 151 (91% Na), 154 (×2, 82% Na), 167 (83% Na), 169 (54% Na), 172 (80% Na), 193 (×2, 74% Na), 196 (×2, 74% Na), 203 (99% S), 206 (98% S), 221 (99% S), 224 (97% S), 262 (88% S), 263 (83% S), 276 (×2, 82% S), 276 (×2, 87% S), 394 (100% S), 396 (100% S), 506 (63% P), 507 (×2, 63% P), 537 (65% P), 539 (×2, 66% P). In a polar crystal these are the transverse frequencies.", "Each element's frequency in cm⁻¹, if one of its atoms moved in every primitive cell, all in step, with the other atoms held, as a root mean square over sites and directions: Na 142, P 433 and S 257. The root mean square of all the frequencies at Γ, with the three acoustic ones as zero, is 253 cm⁻¹."]}, "run_times": {"this_calculation": ["VASP, BEEF-vdW forces in one displaced cell for Γ phonons, 18 runs (16 atoms, 48 k-points): 2.2 to 3.7 min each on 16 vCPUs, summing to 53 min."]}}